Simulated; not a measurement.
{"formula": "SrYRh6B4", "space_group": "Pmmm", "property": "relaxed structure and formation energy", "method": {"name": "r²SCAN", "program": "dft", "known_error": "On alloys and other crystals with few anions or none in our tests, it missed measured formation enthalpies by 0.05 eV per atom and volumes by 1.5% on average. Its competing phases and elements may have used any of our builds. Put on one zero, their energies agreed within 0.13 meV per atom in nine of ten, but about one magnetic run in fifty ended in another state."}, "notes": ["A learned potential took the relaxation's first steps, and DFT finished it. No distortion of lower symmetry was looked for, except any that an order of spins or orbitals brings, so the crystal may be unstable against one.", "The hull is built from a list of measured and predicted phases of these elements, in the same method. Most of those were relaxed by a learned potential and then loosely by DFT, which in a few left the potential's cell as it was.", "In our tests the cohesive energies of 22 transition metals missed by 0.4 eV per atom on average, and a compound carries its elements' errors in proportion.", "The states at the Fermi level are averaged over about 0.1 eV.", "A label such as Rh1 counts that element's sites, in the structure's order.", "Our list of phases has no other structure of this formula, so none was compared."], "caution": "Some of these results are doubtful; see the notes after them.", "values": {"formation_energy_eV_per_atom": -0.679, "energy_above_hull_meV_per_atom": 22, "cohesive_energy_eV_per_atom": 5.96, "band_gap_eV": 0.0, "states_at_fermi_level_per_eV_per_atom": 0.33, "unenhanced_sommerfeld_coefficient_mJ_per_K2_per_mol_of_atoms": 0.78, "density_g_per_cm3": 8.73, "volume_Å3_per_atom": 13.27, "magnetic_order": "ferromagnetic", "kind_of_order_is_decided_in_this_method": false, "net_moment_μB_per_formula_unit": 0.21, "dimensions_of_bonding": 3, "is_polar": false, "nearest_neighbours_Å": {"Rh–B": 2.17, "Sr–Sr": 2.95, "Y–Y": 2.95}, "neighbours": {"Sr": "2 Sr at 2.95 Å, 12 Rh (4 at 3.16 and 8 at 3.22 Å) and 6 B (2 at 3.21 and 4 at 3.22 Å)", "Y": "2 Y at 2.95 Å, 12 Rh (8 at 3.09 and 4 at 3.16 Å) and 6 B at 3.23 Å", "Rh1": "4 B at 2.19 Å, 6 Rh (4 at 2.75 and 2 at 2.95 Å) and 4 Y at 3.16 Å", "Rh2": "4 B at 2.18 Å, 6 Rh (4 at 2.84 and 2 at 2.95 Å) and 4 Sr at 3.16 Å", "Rh3": "4 B (2 at 2.17 and 2 at 2.20 Å), 6 Rh at 2.74 to 2.95 Å, 2 Y at 3.09 Å and 2 Sr at 3.22 Å", "B1": "6 Rh (4 at 2.17 and 2 at 2.19 Å), 1 Sr at 3.21 Å and 2 Y at 3.23 Å", "B2": "6 Rh (2 at 2.18 and 4 at 2.20 Å), 2 Sr at 3.22 Å and 1 Y at 3.23 Å"}, "lowest_mixture_of_other_formulas": [{"formula": "Y2Rh9B6", "space_group": "P6/mmm", "share_of_atoms": 0.354, "formation_energy_eV_per_atom": -0.702, "structure_is_from": "the Materials Project"}, {"formula": "SrRh2B2", "space_group": "Fddd", "share_of_atoms": 0.26, "formation_energy_eV_per_atom": -0.646, "structure_is_from": "the Materials Project"}, {"formula": "YRh3B", "space_group": "Pm-3m", "share_of_atoms": 0.208, "formation_energy_eV_per_atom": -0.828, "structure_is_from": "the Materials Project"}, {"formula": "Sr3Rh8B6", "space_group": "Fmmm", "share_of_atoms": 0.177, "formation_energy_eV_per_atom": -0.632, "structure_is_from": "the Materials Project"}], "energy_above_that_mixture_meV_per_atom": 22}, "structure": {"cell": {"a": 2.948, "b": 5.585, "c": 9.67}, "sites": [["Sr", "1a", 0, 0, 0], ["Y", "1g", 0, 0.5, 0.5], ["Rh", "1d", 0.5, 0, 0.5], ["Rh", "1f", 0.5, 0.5, 0], ["Rh", "4v", 0.5, 0.2551, 0.2574], ["B", "2q", 0, 0, 0.3325], ["B", "2r", 0, 0.5, 0.166]], "relaxed_in": "r²SCAN", "before_relaxation": {"source": "a calculated one, made by putting other elements into a structure from the Materials Project or the Crystallography Open Database and relaxing it with the learned potential PET-OMat", "space_group": "Pmmm", "cell": {"a": 2.995, "b": 5.586, "c": 9.67}, "sites": [["Sr", "1a", 0, 0, 0], ["Y", "1g", 0, 0.5, 0.5], ["Rh", "1d", 0.5, 0, 0.5], ["Rh", "1f", 0.5, 0.5, 0], ["Rh", "4v", 0.5, 0.2552, 0.2574], ["B", "2q", 0, 0, 0.3334], ["B", "2r", 0, 0.5, 0.1669]]}}, "notes_on_the_results": {"notes": ["The formation energy is relative to fcc Sr (ferromagnetic in r²SCAN, unlike the real metal; the moments lower that metal by about 8 meV per Sr atom), hcp Y (ferromagnetic in r²SCAN, unlike the real metal; the moments lower that metal by about 40 meV per Y atom), fcc Rh and α-rhombohedral B.", "The magnetic order is undecided, since no order with opposed spins was tried. DFT often gives a metal weak moments that the real one lacks, so this one's may not be real."]}, "run_times": {"relaxation_and_ground_state": ["The learned potential PET-MAD, first guess at the structure, which DFT may not use (12 atoms): 17 s on 4 vCPUs (Intel Xeon).", "r²SCAN single point, 6 runs (12 atoms): from 7 s (210 k-points, light settings) to 41 s (546 k-points, spin-polarised) on 4 vCPUs, summing to 1.7 min.", "r²SCAN relaxation, 2 runs (12 atoms): 4 s (546 k-points, 5 steps) and 5 s (240 k-points, spin-polarised, 7 steps) on one H100 GPU.", "r²SCAN relaxation (12 atoms, 240 k-points, 5 steps): 20 s on 4 vCPUs (Intel Xeon 6975P-C).", "r²SCAN single point with band energies (12 atoms, 546 k-points, bands at 251 k-points, spin-polarised): 1.7 min on 4 vCPUs (Intel Xeon 6975P-C).", "Together these used 16 vCPU-minutes and 9 s of an H100."]}}